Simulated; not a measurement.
{"formula": "Sr2TiMoO6", "space_group": "C2/m", "property": "effective masses", "method": {"name": "r²SCAN+U without spin–orbit coupling or phonons, as the bare bands' conductivity masses, averaged over each edge's carriers at 300 K", "program": "The DFT code and BoltzTraP2 26.3.1"}, "notes": ["A carrier's mass is the harmonic mean over directions.", "The distance to the next band is the least at one k-point, among the states within 0.1 eV of the edge.", "The moments are held in their order, which a real crystal may have lost at 300 K. Another order, even of nearly the same energy, can halve or double a heavy mass.", "These masses can depend strongly on the U, and with the same U two codes differed by a quarter in one of our tests. Real carriers in such a crystal may hop as small polarons, which are left out.", "The remaining notes are on the crystal's structure and ground state.", "The gap in r²SCAN+U may be too narrow, but a U on Mo or W can also open a gap in a crystal that is really a metal.", "r²SCAN+U can choose the wrong magnetic order, or give one to a crystal that really has none.", "With a U, an order of the d orbitals can distort a crystal far more than it really does."], "caution": "Some of these results are doubtful; see the notes after them.", "structure": {"cell": {"a": 9.714, "b": 5.561, "c": 5.593, "beta": 124.76}, "sites": [["Sr", "4i", 0.2507, 0, 0.7517], ["Ti", "2a", 0, 0, 0], ["Mo", "2d", 0, 0.5, 0.5], ["O", "4i", 0.2417, 0, 0.2867], ["O", "8j", 0.0241, 0.2483, 0.776]], "relaxed_in": "r²SCAN+U (U = 1.4 eV on Ti and 2.7 eV on Mo)", "starting_structure": "a calculated one from the Open Quantum Materials Database"}, "values": {"electron_mass_mₑ": 0.7, "electron_masses_by_direction_mₑ": {"along b": 0.45, "at 2° from c": 0.55, "at 2° from the normal to the bc plane": 3.7}, "electron_density_of_states_mass_mₑ": 0.91, "effective_density_of_conduction_states_at_300_K_per_cm3": 2.2e+19, "distance_to_the_next_conduction_band_of_its_spin_eV": 0.53, "hole_mass_mₑ": 4.5, "hole_masses_by_direction_mₑ": {"normal to the bc plane": 3.0, "along b": 4.8, "along c": 7.5}, "hole_density_of_states_mass_mₑ": 12, "effective_density_of_valence_states_at_300_K_per_cm3": 1.1e+21, "distance_to_the_next_valence_band_of_its_spin_eV": 0.0}, "ground_state": {"method": "r²SCAN+U", "program": "dft", "energy_above_hull_meV_per_atom": 7, "magnetic_order": "antiferromagnetic"}, "notes_on_the_results": {"notes": ["The real crystal may be a metal, without these band edges.", "The magnetic cell is twice as large as the crystal's primitive cell. That folds the bands, so the next band can be the same one, brought from another wavevector.", "The remaining notes are on the crystal's structure and ground state.", "The crystal's relaxation began in space group Fm-3m with 10 atoms in the primitive cell, and didn't keep that symmetry."], "on_the_method": {"known_error": "We have no test on magnets or on bands as narrow as its holes', whose masses depend strongly on the functional and the U, and whose real carriers often hop as small polarons."}}, "run_times": {"this_property": ["r²SCAN+U single point with band energies, 7 runs (20 atoms, 150 k-points, spin-polarised): from 16 s (bands at 1 k-point) to 76 s (bands at 320 k-points) on 16 vCPUs (AMD EPYC), summing to 4.2 min.", "BoltzTraP2, band interpolation and Boltzmann transport (20 atoms, 6 bands, 682 irreducible k-points): 45 s on 4 vCPUs (AMD EPYC).", "Together these used 71 vCPU-minutes."]}}